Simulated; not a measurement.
{"material": "TaB on 4H-SiC(000-1)", "family": "contacts to silicon carbide", "design": {"semiconductor": "4H-SiC", "face": "(000-1)", "contact": "TaB"}, "name": "TaB on 4H-SiC(000-1)", "semiconductor": "4H-SiC", "semiconductor_face": "(000-1)", "contact": "TaB", "contact_structure": "relaxed from COD 2310099", "contact_space_group": "Cmcm", "spin": "none, so any magnetic order is left out", "terminating_element": null, "segregated_element": null, "method": "Periodic cells of alternating semiconductor and contact, each with two interfaces and its own orientation of the contact, which takes the strain. The learned potential PET-MAD chose each cell's endings and arrangement. Our DFT code then relaxed all but the semiconductor's middle in r²SCAN (PAW, 480 eV). A barrier joins r²SCAN's Fermi level to the bulk's HSE06 band edges through the electrostatic potential in that middle, with spin–orbit coupling in the valence edge. It is the named face's, and the interface energy is the mean of that face's and the opposite one's. The interface energy is against the bulk semiconductor and the strained contact, whose strain energy is the learned potential's, at the chemical potentials given, which are in the middle of any range that is left free, and against the pure element for any added atoms. That with no reservoir has each cell at the potentials that favour it least, of those that the two crystals allow. A relaxation has settled once its forces are under 0.12 eV/Å and the next step promises under 0.03 eV, or once they are under 0.35 eV/Å and two steps have gained under 0.03 eV.", "check_against_measurements": {"summary": "This method failed its comparison with measurements on such contacts. Against 8 published barriers of cleanly laid or reacted contacts on bare 6H-SiC, it was 0.39 eV off (root mean square), and 0.18 eV too high on average. Seven more, on oxygen-covered 3C-SiC, were 0.71 eV too low. Over all 15, the difference between two contacts was 0.51 eV off, which is worse than the 0.41 eV of predicting none, and had the right sign in only 12 of 23 pairs that differ by 0.2 eV or more. Most compounds, and interface energies, are unchecked. The calculated gaps are 0.11 to 0.14 eV under the measured ones in Hara's thesis (Kyoto University). So these values are this method's, and aren't known to be a real contact's.", "properties": {}}, "notes": ["on this polar face the barrier is rough, as the potential's slope in the semiconductor's middle is followed in a straight line to the face", "every interface is clean and at 0 K; the search lets the outer 3 to 4 Å of each crystal mix, which for a reactive metal can take up most or all of the contact, as that may be only 11 Å thick", "the search is short and can miss the lowest arrangement, and the barriers have no image lowering or band bending", "the k-mesh is shifted to leave out the zone's centre, so states at a band's very edge aren't sampled; a negative barrier means that the Fermi level lies in the band, and its size is rough", "VASP supplied the band edges' small steps from the k-mesh to the true extrema, and the spin–orbit shift", "the search could add or remove outer atoms, so the element that meets the contact needn't be the one that usually ends this face"], "caution": "Some of these results are doubtful; see the notes after them.", "electron_barrier_eV": 1.39, "hole_barrier_eV": 1.75, "hse06_band_gap_eV": 3.14, "interface_energy_J_per_m2": 3.11, "interface_energy_with_no_reservoir_J_per_m2": 3.75, "values_are": "means over the cells", "cells_without_a_result": 0, "barrier_standard_error_eV": 0.16, "barrier_standard_error_is": "from the 0.27 eV by which such a contact's cells usually scatter", "chemical_potentials_against_the_elements_eV": {"Si": -0.36, "C": -0.36, "Ta": -0.88, "B": -0.88}, "cells": [{"contact_face": "(021)", "contact_strains_percent": [-0.8, -6.2], "area_angstrom2": 65.5, "formula": "C60B40Si64Ta48", "electron_barrier_eV": 1.16, "hole_barrier_eV": 1.98, "interface_energy_J_per_m2": 2.71, "rough_electron_barrier_at_the_opposite_face_eV": 1.57, "k_mesh": [4, 4, 1], "largest_force_eV_per_angstrom": 0.126, "relaxation_settled": true, "thickest_mixed_layer_angstrom": 0.0, "contact_atoms": 88, "contact_atoms_over_3.6_angstrom_from_the_semiconductors": 60, "structure_from_the_learned_potential": {"lattice_angstrom": [[6.152, 0.0, 0.0], [0.0, 10.655, 0.0], [-3.081, -4.757, 35.3]], "species": ["Ta", "Ta", "Ta", "Ta", "Ta", "Ta", "Ta", "Ta", "B", "B", "B", "B", "B", "B", "B", "B", "Ta", "Ta", "Ta", "Ta", "Ta", "Ta", "Ta", "Ta", "C", "C", "C", "C", "Si", "Si", "Si", "Si", "Si", "Si", "Si", "Si", "C", "C", "C", "C", "C", "C", "C", "C", "Si", "Si", "Si", "Si", "Si", "Si", "Si", "Si", "C", "C", "C", "C", "C", "C", "C", "C", "Si", "Si", "Si", "Si", "Si", "Si", "Si", "Si", "C", "C", "C", "C", "C", "C", "C", "C", "Si", "Si", "Si", "Si", "Si", "Si", "Si", "Si", "C", "C", "C", "C", "C", "C", "C", "C", "Si", "Si", "Si", "Si", "Si", "Si", "Si", "Si", "C", "C", "C", "C", "C", "C", "C", "C", "Si", "Si", "Si", "Si", "Si", "Si", "Si", "Si", "C", "C", "C", "C", "C", "C", "C", "C", "Si", "Si", "Si", "Si", "Si", "Si", "Si", "Si", "C", "C", "C", "C", "C", "C", "C", "C", "Si", "Si", "Si", "Si", "Si", "Si", "Si", "Si", "Ta", "Ta", "Ta", "Ta", "Ta", "Ta", "Ta", "Ta", "B", "B", "B", "B", "B", "B", "B", "B", "Ta", "Ta", "Ta", "Ta", "Ta", "Ta", "Ta", "Ta", "B", "B", "B", "B", "B", "B", "B", "B", "Ta", "Ta", "Ta", "Ta", "Ta", "Ta", "Ta", "Ta", "B", "B", "B", "B", "B", "B", "B", "B", "Ta", "Ta", "Ta", "Ta", "Ta", "Ta", "Ta", "Ta", "B", "B", "B", "B", "B", "B", "B", "B"], "cartesian_positions_angstrom": [[0.008, 0.32, -13.281], [3.084, 0.322, -13.27], [4.637, 5.657, -13.291], [1.531, 5.658, -13.29], [3.085, 8.025, -13.034], [0.01, 8.022, -13.028], [1.536, 2.702, -13.028], [4.633, 2.702, -13.028], [3.084, 4.235, -12.241], [1.541, 9.538, -12.201], [4.628, 9.538, -12.201], [0.009, 4.246, -12.16], [3.086, 5.998, -11.694], [1.519, 0.634, -11.573], [4.652, 0.634, -11.573], [0.009, 6.048, -11.576], [3.084, 2.098, -10.713], [0.008, 2.167, -10.645], [4.596, 7.485, -10.57], [1.575, 7.483, -10.559], [3.086, 9.883, -10.481], [0.009, 9.888, -10.474], [1.563, 4.641, -10.397], [4.606, 4.637, -10.398], [3.09, 6.135, -10.072], [1.544, 0.735, -9.865], [4.621, 0.735, -9.865], [3.081, 3.566, -9.42], [0.001, 3.596, -7.984], [4.609, 0.848, -7.942], [1.548, 0.847, -7.942], [-0.003, 8.853, -7.954], [3.072, 8.87, -7.946], [4.627, 6.262, -7.897], [1.522, 6.261, -7.9], [3.076, 3.542, -7.682], [0.002, 1.78, -7.356], [4.637, 4.465, -7.231], [1.515, 4.464, -7.231], [-0.001, 7.118, -7.218], [3.074, 7.11, -7.258], [4.618, 9.758, -7.255], [1.531, 9.757, -7.253], [3.078, 1.724, -7.235], [3.076, 7.111, -5.352], [4.616, 9.759, -5.365], [3.077, 1.746, -5.344], [4.632, 4.458, -5.333], [-0.0, 7.117, -5.336], [1.535, 9.761, -5.364], [-0.0, 1.779, -5.393], [1.519, 4.459, -5.334], [4.614, 6.222, -4.711], [-0.0, 8.885, -4.715], [4.624, 0.886, -4.733], [0.0, 3.545, -4.724], [1.538, 6.223, -4.711], [3.075, 8.882, -4.721], [1.528, 0.887, -4.732], [3.075, 3.551, -4.74], [4.614, 6.215, -2.832], [0.0, 8.879, -2.832], [4.614, 0.888, -2.832], [0.0, 3.552, -2.832], [1.538, 6.215, -2.832], [3.076, 8.879, -2.832], [1.538, 0.888, -2.832], [3.076, 3.552, -2.832], [6.152, 5.327, -2.209], [1.538, 7.991, -2.209], [0.0, 0.0, -2.209], [1.538, 2.664, -2.209], [3.076, 5.327, -2.209], [4.614, 7.991, -2.209], [3.076, 10.655, -2.209], [4.614, 2.664, -2.209], [6.152, 5.327, -0.315], [1.538, 7.991, -0.315], [0.0, 0.0, -0.315], [1.538, 2.664, -0.315], [3.076, 5.327, -0.315], [4.614, 7.991, -0.315], [3.076, 10.655, -0.315], [4.614, 2.664, -0.315], [4.614, 6.215, 0.315], [0.0, 8.879, 0.315], [4.614, 0.888, 0.315], [0.0, 3.552, 0.315], [1.538, 6.215, 0.315], [3.076, 8.879, 0.315], [1.538, 0.888, 0.315], [3.076, 3.552, 0.315], [4.614, 6.215, 2.203], [0.0, 8.879, 2.203], [4.614, 0.888, 2.203], [0.0, 3.552, 2.203], [1.538, 6.215, 2.203], [3.076, 8.879, 2.203], [1.538, 0.888, 2.203], [3.076, 3.552, 2.203], [3.076, 7.103, 2.826], [4.614, 9.767, 2.826], [3.076, 1.776, 2.826], [4.614, 4.44, 2.826], [0.0, 7.103, 2.826], [1.538, 9.767, 2.826], [0.0, 1.776, 2.826], [1.538, 4.44, 2.826], [3.076, 7.109, 4.743], [4.613, 9.75, 4.735], [3.076, 1.771, 4.692], [4.615, 4.453, 4.702], [-0.0, 7.108, 4.743], [1.538, 9.751, 4.735], [-0.0, 1.773, 4.694], [1.536, 4.453, 4.702], [4.614, 6.219, 5.391], [-0.0, 8.875, 5.42], [4.614, 0.88, 5.32], [0.0, 3.557, 5.308], [1.538, 6.22, 5.391], [3.075, 8.875, 5.422], [1.538, 0.88, 5.32], [3.076, 3.557, 5.294], [3.076, 3.543, 7.141], [0.0, 3.545, 7.164], [4.614, 0.888, 7.178], [1.536, 0.889, 7.178], [4.613, 6.214, 7.29], [1.537, 6.214, 7.29], [-0.001, 8.88, 7.346], [3.075, 8.879, 7.349], [1.532, 2.665, 7.74], [4.62, 2.665, 7.74], [3.076, 5.282, 7.858], [0.0, 5.286, 7.867], [3.076, 0.045, 7.863], [-0.0, 0.047, 7.865], [1.535, 7.977, 7.997], [4.613, 7.977, 7.997], [1.715, 2.628, 9.578], [4.452, 2.627, 9.578], [3.078, 4.961, 9.692], [0.003, 5.033, 9.702], [3.08, 0.509, 9.704], [0.005, 0.457, 9.706], [1.531, 7.968, 9.919], [4.619, 7.967, 9.919], [3.075, 9.409, 11.611], [-0.001, 9.401, 11.616], [4.625, 4.125, 11.625], [1.53, 4.126, 11.625], [3.079, 6.598, 11.743], [0.004, 6.612, 11.747], [1.532, 1.234, 11.755], [4.627, 1.234, 11.755], [3.078, 2.715, 12.755], [0.003, 2.715, 12.759], [4.612, 8.047, 12.816], [1.542, 8.047, 12.816], [4.614, 9.807, 13.338], [1.542, 9.807, 13.339], [3.079, 4.488, 13.361], [0.003, 4.488, 13.372], [3.078, 0.679, 14.195], [0.002, 0.677, 14.196], [4.616, 6.008, 14.208], [1.542, 6.008, 14.208], [4.615, 3.051, 14.457], [1.542, 3.051, 14.457], [0.002, 8.386, 14.472], [3.078, 8.386, 14.474], [3.078, 4.586, 15.303], [0.002, 4.586, 15.303], [4.615, 9.923, 15.306], [1.54, 9.923, 15.306], [3.079, 6.333, 15.961], [0.003, 6.334, 15.961], [4.617, 1.006, 15.957], [1.541, 1.006, 15.958], [3.079, 2.528, 16.827], [0.003, 2.528, 16.828], [4.617, 7.855, 16.833], [1.541, 7.855, 16.833], [3.079, 10.234, 17.044], [0.003, 10.234, 17.044], [4.617, 4.905, 17.042], [1.541, 4.905, 17.042], [3.079, 6.426, 17.908], [0.003, 6.426, 17.908], [4.617, 1.101, 17.904], [1.54, 1.101, 17.904], [3.079, 8.178, 18.572], [0.004, 8.177, 18.575], [4.618, 2.853, 18.57], [1.541, 2.853, 18.57], [3.079, 4.374, 19.433], [0.003, 4.375, 19.434], [4.616, 9.702, 19.428], [1.542, 9.702, 19.428], [3.079, 1.425, 19.64], [0.004, 1.423, 19.644], [4.617, 6.75, 19.647], [1.542, 6.75, 19.647], [3.079, 8.273, 20.513], [0.003, 8.274, 20.516], [4.617, 2.945, 20.516], [1.542, 2.945, 20.516], [3.08, 10.018, 21.17], [0.004, 10.021, 21.17], [4.616, 4.691, 21.179], [1.544, 4.691, 21.179]]}, "structure_relaxed_in_r2scan": {"lattice_angstrom": [[6.152, 0.0, 0.0], [0.0, 10.655, 0.0], [-3.082, -4.775, 35.356]], "species": ["Ta", "Ta", "Ta", "Ta", "Ta", "Ta", "Ta", "Ta", "B", "B", "B", "B", "B", "B", "B", "B", "Ta", "Ta", "Ta", "Ta", "Ta", "Ta", "Ta", "Ta", "C", "C", "C", "C", "Si", "Si", "Si", "Si", "Si", "Si", "Si", "Si", "C", "C", "C", "C", "C", "C", "C", "C", "Si", "Si", "Si", "Si", "Si", "Si", "Si", "Si", "C", "C", "C", "C", "C", "C", "C", "C", "Si", "Si", "Si", "Si", "Si", "Si", "Si", "Si", "C", "C", "C", "C", "C", "C", "C", "C", "Si", "Si", "Si", "Si", "Si", "Si", "Si", "Si", "C", "C", "C", "C", "C", "C", "C", "C", "Si", "Si", "Si", "Si", "Si", "Si", "Si", "Si", "C", "C", "C", "C", "C", "C", "C", "C", "Si", "Si", "Si", "Si", "Si", "Si", "Si", "Si", "C", "C", "C", "C", "C", "C", "C", "C", "Si", "Si", "Si", "Si", "Si", "Si", "Si", "Si", "C", "C", "C", "C", "C", "C", "C", "C", "Si", "Si", "Si", "Si", "Si", "Si", "Si", "Si", "Ta", "Ta", "Ta", "Ta", "Ta", "Ta", "Ta", "Ta", "B", "B", "B", "B", "B", "B", "B", "B", "Ta", "Ta", "Ta", "Ta", "Ta", "Ta", "Ta", "Ta", "B", "B", "B", "B", "B", "B", "B", "B", "Ta", "Ta", "Ta", "Ta", "Ta", "Ta", "Ta", "Ta", "B", "B", "B", "B", "B", "B", "B", "B", "Ta", "Ta", "Ta", "Ta", "Ta", "Ta", "Ta", "Ta", "B", "B", "B", "B", "B", "B", "B", "B"], "cartesian_positions_angstrom": [[0.007, 0.34, -13.33], [3.082, 0.348, -13.305], [4.64, 5.674, -13.331], [1.525, 5.674, -13.331], [3.082, 8.061, -13.078], [0.007, 8.057, -13.084], [1.529, 2.742, -13.079], [4.636, 2.742, -13.079], [3.083, 4.259, -12.272], [1.539, 9.56, -12.23], [4.625, 9.559, -12.23], [0.007, 4.294, -12.173], [3.083, 6.007, -11.732], [1.519, 0.658, -11.607], [4.646, 0.658, -11.607], [0.007, 6.082, -11.618], [3.083, 2.154, -10.736], [0.006, 2.183, -10.731], [4.586, 7.506, -10.631], [1.581, 7.504, -10.624], [3.081, 9.916, -10.515], [0.006, 9.92, -10.502], [1.563, 4.687, -10.469], [4.603, 4.683, -10.47], [3.086, 6.159, -10.11], [1.545, 0.772, -9.872], [4.618, 0.771, -9.872], [3.078, 3.61, -9.429], [-0.001, 3.585, -7.954], [4.605, 0.858, -7.94], [1.548, 0.856, -7.94], [-0.0, 8.893, -7.978], [3.076, 8.889, -7.967], [4.623, 6.236, -7.881], [1.527, 6.235, -7.884], [3.076, 3.557, -7.682], [0.002, 1.779, -7.344], [4.641, 4.463, -7.202], [1.51, 4.462, -7.202], [-0.0, 7.129, -7.258], [3.075, 7.108, -7.274], [4.614, 9.77, -7.258], [1.538, 9.767, -7.256], [3.075, 1.744, -7.242], [3.076, 7.115, -5.362], [4.615, 9.766, -5.374], [3.077, 1.749, -5.352], [4.633, 4.454, -5.319], [-0.0, 7.12, -5.356], [1.537, 9.767, -5.372], [-0.001, 1.776, -5.392], [1.518, 4.456, -5.319], [4.614, 6.226, -4.717], [0.0, 8.885, -4.722], [4.622, 0.887, -4.728], [0.0, 3.541, -4.712], [1.538, 6.229, -4.717], [3.076, 8.883, -4.724], [1.53, 0.89, -4.728], [3.075, 3.55, -4.73], [4.614, 6.215, -2.832], [0.0, 8.879, -2.832], [4.614, 0.888, -2.832], [0.0, 3.552, -2.832], [1.538, 6.215, -2.832], [3.076, 8.879, -2.832], [1.538, 0.888, -2.832], [3.076, 3.552, -2.832], [6.152, 5.327, -2.209], [1.538, 7.991, -2.209], [0.0, 0.0, -2.209], [1.538, 2.664, -2.209], [3.076, 5.327, -2.209], [4.614, 7.991, -2.209], [3.076, 10.655, -2.209], [4.614, 2.664, -2.209], [6.152, 5.327, -0.315], [1.538, 7.991, -0.315], [0.0, 0.0, -0.315], [1.538, 2.664, -0.315], [3.076, 5.327, -0.315], [4.614, 7.991, -0.315], [3.076, 10.655, -0.315], [4.614, 2.664, -0.315], [4.614, 6.215, 0.315], [0.0, 8.879, 0.315], [4.614, 0.888, 0.315], [0.0, 3.552, 0.315], [1.538, 6.215, 0.315], [3.076, 8.879, 0.315], [1.538, 0.888, 0.315], [3.076, 3.552, 0.315], [4.614, 6.215, 2.203], [0.0, 8.879, 2.203], [4.614, 0.888, 2.203], [0.0, 3.552, 2.203], [1.538, 6.215, 2.203], [3.076, 8.879, 2.203], [1.538, 0.888, 2.203], [3.076, 3.552, 2.203], [3.076, 7.103, 2.826], [4.614, 9.767, 2.826], [3.076, 1.776, 2.826], [4.614, 4.44, 2.826], [0.0, 7.103, 2.826], [1.538, 9.767, 2.826], [0.0, 1.776, 2.826], [1.538, 4.44, 2.826], [3.077, 7.11, 4.749], [4.615, 9.746, 4.739], [3.076, 1.772, 4.695], [4.615, 4.453, 4.706], [-0.001, 7.107, 4.75], [1.537, 9.749, 4.738], [-0.001, 1.769, 4.695], [1.537, 4.456, 4.706], [4.613, 6.216, 5.392], [0.001, 8.873, 5.421], [4.612, 0.878, 5.313], [0.001, 3.552, 5.298], [1.539, 6.219, 5.392], [3.075, 8.876, 5.421], [1.539, 0.881, 5.313], [3.075, 3.555, 5.298], [3.076, 3.546, 7.152], [-0.0, 3.549, 7.154], [4.614, 0.886, 7.173], [1.538, 0.887, 7.174], [4.615, 6.22, 7.304], [1.537, 6.222, 7.305], [-0.001, 8.877, 7.364], [3.077, 8.875, 7.362], [1.537, 2.662, 7.736], [4.615, 2.66, 7.736], [3.076, 5.281, 7.864], [0.001, 5.282, 7.868], [3.075, 0.048, 7.858], [0.0, 0.051, 7.862], [1.538, 7.977, 8.002], [4.614, 7.975, 8.003], [1.545, 2.589, 9.588], [4.608, 2.589, 9.588], [3.076, 4.933, 9.698], [-0.0, 4.935, 9.707], [3.076, 0.526, 9.696], [-0.0, 0.543, 9.7], [1.544, 7.993, 9.959], [4.607, 7.993, 9.96], [3.076, 9.443, 11.591], [0.0, 9.44, 11.587], [4.616, 4.099, 11.622], [1.537, 4.099, 11.622], [3.076, 6.578, 11.735], [-0.0, 6.578, 11.742], [1.537, 1.239, 11.734], [4.615, 1.239, 11.733], [3.076, 2.717, 12.754], [0.0, 2.721, 12.758], [4.614, 8.049, 12.736], [1.539, 8.049, 12.736], [4.615, 9.802, 13.303], [1.538, 9.802, 13.303], [3.076, 4.464, 13.345], [0.0, 4.47, 13.342], [3.076, 0.683, 14.164], [0.0, 0.682, 14.164], [4.613, 6.011, 14.173], [1.539, 6.011, 14.173], [4.614, 3.069, 14.441], [1.538, 3.069, 14.441], [0.0, 8.396, 14.411], [3.076, 8.399, 14.41], [3.076, 4.597, 15.301], [0.0, 4.602, 15.299], [4.614, 9.93, 15.294], [1.538, 9.93, 15.294], [3.076, 6.335, 15.926], [0.0, 6.337, 15.929], [4.614, 1.006, 15.925], [1.538, 1.006, 15.925], [3.076, 2.529, 16.803], [0.0, 2.53, 16.803], [4.613, 7.857, 16.815], [1.539, 7.856, 16.815], [3.076, 10.24, 17.022], [0.0, 10.241, 17.022], [4.614, 4.921, 17.031], [1.539, 4.921, 17.031], [3.076, 6.437, 17.91], [0.0, 6.438, 17.911], [4.615, 1.111, 17.903], [1.538, 1.111, 17.903], [3.076, 8.185, 18.54], [0.0, 8.185, 18.545], [4.615, 2.858, 18.536], [1.538, 2.858, 18.535], [3.076, 4.374, 19.425], [0.0, 4.374, 19.434], [4.612, 9.702, 19.424], [1.54, 9.702, 19.424], [3.076, 1.438, 19.625], [0.0, 1.441, 19.631], [4.613, 6.766, 19.645], [1.54, 6.766, 19.645], [3.076, 8.278, 20.524], [0.001, 8.28, 20.523], [4.614, 2.954, 20.534], [1.539, 2.954, 20.534], [3.076, 10.018, 21.151], [0.0, 10.027, 21.152], [4.611, 4.695, 21.169], [1.541, 4.695, 21.17]]}}, {"contact_face": "(111)", "contact_strains_percent": [-1.1, -5.3], "area_angstrom2": 57.4, "formula": "C64B34Si63Ta36", "electron_barrier_eV": 1.63, "hole_barrier_eV": 1.5, "interface_energy_J_per_m2": 3.24, "rough_electron_barrier_at_the_opposite_face_eV": 1.31, "k_mesh": [6, 4, 1], "largest_force_eV_per_angstrom": 0.116, "relaxation_settled": true, "thickest_mixed_layer_angstrom": 0.3, "contact_atoms": 70, "contact_atoms_over_3.6_angstrom_from_the_semiconductors": 44, "structure_from_the_learned_potential": {"lattice_angstrom": [[4.614, 2.664, 0.0], [-7.689, 7.991, 0.0], [4.364, -3.667, 36.414]], "species": ["B", "B", "B", "Ta", "Ta", "Ta", "Ta", "Ta", "Ta", "B", "B", "B", "B", "B", "B", "Ta", "Ta", "Ta", "C", "Ta", "Ta", "Ta", "B", "B", "Si", "Si", "Si", "Si", "Si", "Si", "Si", "C", "C", "C", "C", "C", "C", "C", "Si", "Si", "Si", "Si", "Si", "Si", "Si", "C", "C", "C", "C", "C", "C", "C", "Si", "Si", "Si", "Si", "Si", "Si", "Si", "C", "C", "C", "C", "C", "C", "C", "Si", "Si", "Si", "Si", "Si", "Si", "Si", "C", "C", "C", "C", "C", "C", "C", "Si", "Si", "Si", "Si", "Si", "Si", "Si", "C", "C", "C", "C", "C", "C", "C", "Si", "Si", "Si", "Si", "Si", "Si", "Si", "C", "C", "C", "C", "C", "C", "C", "Si", "Si", "Si", "Si", "Si", "Si", "Si", "C", "C", "C", "C", "C", "C", "C", "Si", "Si", "Si", "Si", "Si", "Si", "Si", "C", "C", "C", "C", "C", "C", "C", "Si", "Si", "Si", "Si", "Si", "Si", "Si", "C", "C", "C", "C", "C", "C", "C", "B", "B", "Ta", "Ta", "Ta", "Ta", "Ta", "Ta", "B", "B", "B", "B", "B", "B", "Ta", "Ta", "Ta", "Ta", "Ta", "Ta", "B", "B", "B", "B", "B", "B", "Ta", "Ta", "Ta", "Ta", "Ta", "Ta", "B", "B", "B", "B", "B", "B", "Ta", "Ta", "Ta", "Ta", "Ta", "Ta", "B", "B", "B"], "cartesian_positions_angstrom": [[0.235, 2.04, -15.444], [0.745, 6.487, -15.447], [-3.354, 8.267, -15.379], [-1.571, 3.539, -15.285], [2.532, 1.767, -15.248], [-1.06, 7.988, -15.222], [1.093, 4.216, -14.882], [-3.019, 6.003, -14.782], [-7.118, 7.776, -14.757], [-0.71, 5.725, -14.66], [-1.216, 1.285, -14.64], [-4.806, 7.512, -14.552], [-1.438, 6.796, -13.164], [-5.553, 8.627, -13.142], [-1.997, 2.393, -13.15], [0.347, 2.188, -13.055], [0.839, 6.518, -13.065], [-3.231, 8.337, -12.907], [1.223, 4.301, -12.698], [-1.038, 4.546, -12.68], [2.969, 2.877, -12.552], [-5.155, 6.369, -12.48], [-2.852, 5.953, -12.465], [-7.027, 7.864, -12.43], [-1.452, 2.719, -10.477], [-3.03, 5.379, -10.454], [-7.574, 7.935, -10.417], [1.478, 2.603, -10.384], [-4.598, 8.038, -10.376], [-0.017, 5.363, -10.374], [-1.608, 7.976, -10.342], [3.108, 3.537, -9.948], [-3.047, 3.574, -9.853], [-4.622, 6.22, -9.827], [0.032, 3.58, -9.719], [-1.542, 6.24, -9.7], [-6.133, 8.867, -9.694], [-3.08, 8.884, -9.676], [3.08, 3.549, -7.938], [-3.059, 3.563, -7.911], [-4.623, 6.215, -7.894], [0.004, 3.563, -7.852], [-6.15, 8.872, -7.835], [-1.545, 6.222, -7.838], [-3.084, 8.882, -7.82], [1.559, 4.449, -7.288], [-0.011, 1.772, -7.269], [0.011, 7.106, -7.268], [3.069, 1.796, -7.249], [-1.539, 4.444, -7.246], [-3.093, 7.1, -7.238], [-6.147, 7.095, -7.232], [-0.006, 1.774, -5.36], [-6.147, 7.1, -5.34], [-4.617, 9.781, -5.348], [0.006, 7.105, -5.358], [-3.083, 7.102, -5.344], [1.547, 4.444, -5.366], [-1.539, 4.44, -5.351], [1.536, 0.891, -4.727], [-4.613, 6.211, -4.716], [-3.08, 8.882, -4.723], [-3.075, 3.551, -4.726], [-1.536, 6.218, -4.727], [3.075, 3.558, -4.721], [0.005, 3.553, -4.735], [1.538, 0.888, -2.832], [-4.614, 6.215, -2.832], [-3.076, 8.879, -2.832], [-3.076, 3.552, -2.832], [-1.538, 6.215, -2.832], [3.076, 3.552, -2.832], [0.0, 3.552, -2.832], [-4.614, 7.991, -2.209], [-3.076, 5.327, -2.209], [-1.538, 7.991, -2.209], [-1.538, 2.664, -2.209], [0.0, 5.327, -2.209], [0.0, 0.0, -2.209], [1.538, 2.664, -2.209], [-4.614, 7.991, -0.315], [-3.076, 5.327, -0.315], [-1.538, 7.991, -0.315], [-1.538, 2.664, -0.315], [0.0, 5.327, -0.315], [0.0, 0.0, -0.315], [1.538, 2.664, -0.315], [1.538, 0.888, 0.315], [-4.614, 6.215, 0.315], [-3.076, 8.879, 0.315], [-3.076, 3.552, 0.315], [-1.538, 6.215, 0.315], [3.076, 3.552, 0.315], [0.0, 3.552, 0.315], [1.538, 0.888, 2.203], [-4.614, 6.215, 2.203], [-3.076, 8.879, 2.203], [-3.076, 3.552, 2.203], [-1.538, 6.215, 2.203], [3.076, 3.552, 2.203], [0.0, 3.552, 2.203], [0.0, 1.776, 2.826], [-6.152, 7.103, 2.826], [-4.614, 9.767, 2.826], [0.0, 7.103, 2.826], [-3.076, 7.103, 2.826], [1.538, 4.44, 2.826], [-1.538, 4.44, 2.826], [-0.002, 1.775, 4.726], [-6.15, 7.103, 4.721], [-4.617, 9.768, 4.721], [0.003, 7.104, 4.721], [-3.075, 7.104, 4.721], [1.537, 4.435, 4.725], [-1.537, 4.437, 4.72], [1.534, 0.885, 5.354], [-4.611, 6.216, 5.354], [-3.08, 8.886, 5.348], [-3.073, 3.546, 5.35], [-1.535, 6.212, 5.344], [3.076, 3.55, 5.365], [-0.002, 3.55, 5.364], [-3.074, 3.548, 7.236], [-1.538, 6.207, 7.23], [-3.086, 8.885, 7.234], [1.538, 0.884, 7.244], [3.073, 3.541, 7.259], [0.002, 3.551, 7.259], [-4.611, 6.213, 7.25], [-1.558, 7.987, 7.821], [-3.065, 5.31, 7.851], [-4.612, 8.001, 7.86], [1.534, 2.648, 7.869], [-1.543, 2.654, 7.879], [0.007, 5.336, 7.875], [0.003, 0.004, 7.901], [-1.568, 7.974, 9.702], [-3.052, 5.337, 9.759], [-1.519, 2.622, 9.774], [-4.618, 7.964, 9.764], [1.521, 2.645, 9.771], [-0.012, 5.355, 9.78], [0.045, 0.052, 9.815], [-4.635, 6.186, 10.223], [0.022, 3.567, 10.348], [-1.55, 6.235, 10.389], [3.022, 3.531, 10.418], [-3.08, 8.888, 10.423], [-3.04, 3.534, 10.472], [-6.087, 8.891, 10.475], [-2.671, 8.571, 12.032], [-3.142, 4.088, 12.066], [3.309, 2.048, 12.164], [-4.864, 5.629, 12.26], [-0.738, 3.787, 12.329], [1.936, 4.499, 12.531], [-6.335, 8.116, 12.683], [-2.176, 6.262, 12.707], [-4.045, 7.778, 12.912], [0.073, 6.026, 12.966], [-0.488, 1.558, 13.038], [-4.78, 8.895, 14.26], [-0.664, 7.108, 14.306], [-1.195, 2.644, 14.319], [-2.466, 8.62, 14.431], [1.113, 2.392, 14.447], [-2.959, 4.16, 14.458], [-4.41, 6.624, 14.932], [-0.306, 4.839, 14.945], [3.766, 3.047, 14.94], [1.975, 4.566, 15.108], [-6.223, 8.127, 15.106], [-2.112, 6.352, 15.122], [0.74, 1.239, 16.497], [-2.836, 7.455, 16.499], [1.26, 5.675, 16.526], [-4.645, 8.958, 16.679], [-0.533, 7.18, 16.691], [-1.057, 2.739, 16.7], [1.605, 3.415, 17.172], [-6.595, 6.97, 17.152], [-2.489, 5.189, 17.168], [3.907, 3.149, 17.346], [-4.29, 6.698, 17.334], [-0.19, 4.918, 17.361], [-1.429, 1.584, 18.758], [-5.013, 7.798, 18.723], [-0.91, 6.014, 18.749], [0.872, 1.314, 18.92], [-2.713, 7.518, 18.901], [1.39, 5.744, 18.941], [-0.561, 3.758, 19.425], [-4.156, 9.98, 19.384], [-4.66, 5.531, 19.378], [1.738, 3.494, 19.587], [-6.463, 7.048, 19.539], [-2.361, 5.261, 19.583]]}, "structure_relaxed_in_r2scan": {"lattice_angstrom": [[4.614, 2.664, 0.0], [-7.689, 7.991, 0.0], [4.428, -3.655, 36.446]], "species": ["B", "B", "B", "Ta", "Ta", "Ta", "Ta", "Ta", "Ta", "B", "B", "B", "B", "B", "B", "Ta", "Ta", "Ta", "C", "Ta", "Ta", "Ta", "B", "B", "Si", "Si", "Si", "Si", "Si", "Si", "Si", "C", "C", "C", "C", "C", "C", "C", "Si", "Si", "Si", "Si", "Si", "Si", "Si", "C", "C", "C", "C", "C", "C", "C", "Si", "Si", "Si", "Si", "Si", "Si", "Si", "C", "C", "C", "C", "C", "C", "C", "Si", "Si", "Si", "Si", "Si", "Si", "Si", "C", "C", "C", "C", "C", "C", "C", "Si", "Si", "Si", "Si", "Si", "Si", "Si", "C", "C", "C", "C", "C", "C", "C", "Si", "Si", "Si", "Si", "Si", "Si", "Si", "C", "C", "C", "C", "C", "C", "C", "Si", "Si", "Si", "Si", "Si", "Si", "Si", "C", "C", "C", "C", "C", "C", "C", "Si", "Si", "Si", "Si", "Si", "Si", "Si", "C", "C", "C", "C", "C", "C", "C", "Si", "Si", "Si", "Si", "Si", "Si", "Si", "C", "C", "C", "C", "C", "C", "C", "B", "B", "Ta", "Ta", "Ta", "Ta", "Ta", "Ta", "B", "B", "B", "B", "B", "B", "Ta", "Ta", "Ta", "Ta", "Ta", "Ta", "B", "B", "B", "B", "B", "B", "Ta", "Ta", "Ta", "Ta", "Ta", "Ta", "B", "B", "B", "B", "B", "B", "Ta", "Ta", "Ta", "Ta", "Ta", "Ta", "B", "B", "B"], "cartesian_positions_angstrom": [[0.187, 2.023, -15.439], [0.691, 6.478, -15.475], [-3.405, 8.255, -15.376], [-1.616, 3.527, -15.31], [2.493, 1.762, -15.244], [-1.1, 7.985, -15.23], [1.054, 4.202, -14.907], [-3.056, 5.987, -14.803], [-7.156, 7.766, -14.766], [-0.742, 5.717, -14.706], [-1.25, 1.273, -14.654], [-4.84, 7.512, -14.566], [-1.471, 6.795, -13.13], [-5.593, 8.614, -13.15], [-2.033, 2.368, -13.23], [0.317, 2.182, -13.004], [0.799, 6.511, -13.119], [-3.259, 8.319, -12.924], [1.202, 4.297, -12.728], [-1.069, 4.541, -12.714], [2.954, 2.875, -12.564], [-5.178, 6.351, -12.511], [-2.895, 5.934, -12.489], [-7.057, 7.85, -12.422], [-1.396, 2.751, -10.515], [-3.023, 5.361, -10.483], [-7.568, 7.941, -10.412], [1.478, 2.604, -10.367], [-4.567, 8.072, -10.394], [-0.039, 5.308, -10.398], [-1.615, 7.977, -10.337], [3.118, 3.552, -9.939], [-3.05, 3.559, -9.884], [-4.613, 6.23, -9.854], [0.057, 3.568, -9.656], [-1.545, 6.237, -9.71], [-6.114, 8.866, -9.695], [-3.064, 8.901, -9.652], [3.089, 3.552, -7.934], [-3.058, 3.558, -7.932], [-4.618, 6.218, -7.899], [0.023, 3.556, -7.828], [-6.138, 8.87, -7.838], [-1.542, 6.223, -7.853], [-3.077, 8.885, -7.808], [1.572, 4.454, -7.271], [0.002, 1.764, -7.253], [0.016, 7.107, -7.276], [3.076, 1.797, -7.238], [-1.535, 4.442, -7.252], [-3.088, 7.1, -7.237], [-6.136, 7.096, -7.225], [-0.002, 1.77, -5.354], [-6.14, 7.099, -5.338], [-4.614, 9.781, -5.345], [0.01, 7.105, -5.364], [-3.081, 7.1, -5.345], [1.555, 4.448, -5.363], [-1.54, 4.441, -5.358], [1.541, 0.889, -4.722], [-4.61, 6.21, -4.714], [-3.076, 8.881, -4.722], [-3.073, 3.554, -4.724], [-1.533, 6.218, -4.729], [3.078, 3.557, -4.714], [0.008, 3.555, -4.736], [1.538, 0.888, -2.832], [-4.614, 6.215, -2.832], [-3.076, 8.879, -2.832], [-3.076, 3.552, -2.832], [-1.538, 6.215, -2.832], [3.076, 3.552, -2.832], [0.0, 3.552, -2.832], [-4.614, 7.991, -2.209], [-3.076, 5.327, -2.209], [-1.538, 7.991, -2.209], [-1.538, 2.664, -2.209], [0.0, 5.327, -2.209], [0.0, 0.0, -2.209], [1.538, 2.664, -2.209], [-4.614, 7.991, -0.315], [-3.076, 5.327, -0.315], [-1.538, 7.991, -0.315], [-1.538, 2.664, -0.315], [0.0, 5.327, -0.315], [0.0, 0.0, -0.315], [1.538, 2.664, -0.315], [1.538, 0.888, 0.315], [-4.614, 6.215, 0.315], [-3.076, 8.879, 0.315], [-3.076, 3.552, 0.315], [-1.538, 6.215, 0.315], [3.076, 3.552, 0.315], [0.0, 3.552, 0.315], [1.538, 0.888, 2.203], [-4.614, 6.215, 2.203], [-3.076, 8.879, 2.203], [-3.076, 3.552, 2.203], [-1.538, 6.215, 2.203], [3.076, 3.552, 2.203], [0.0, 3.552, 2.203], [0.0, 1.776, 2.826], [-6.152, 7.103, 2.826], [-4.614, 9.767, 2.826], [0.0, 7.103, 2.826], [-3.076, 7.103, 2.826], [1.538, 4.44, 2.826], [-1.538, 4.44, 2.826], [-0.003, 1.776, 4.726], [-6.153, 7.104, 4.72], [-4.619, 9.769, 4.722], [0.002, 7.105, 4.72], [-3.076, 7.106, 4.721], [1.536, 4.437, 4.725], [-1.538, 4.439, 4.719], [1.532, 0.885, 5.355], [-4.613, 6.219, 5.348], [-3.082, 8.889, 5.347], [-3.073, 3.547, 5.348], [-1.536, 6.215, 5.34], [3.075, 3.551, 5.365], [-0.004, 3.552, 5.361], [-3.078, 3.553, 7.236], [-1.543, 6.212, 7.224], [-3.087, 8.888, 7.234], [1.535, 0.886, 7.245], [3.071, 3.544, 7.26], [-0.0, 3.555, 7.257], [-4.614, 6.216, 7.239], [-1.56, 7.993, 7.817], [-3.07, 5.316, 7.843], [-4.613, 8.002, 7.856], [1.532, 2.652, 7.868], [-1.545, 2.66, 7.884], [0.003, 5.341, 7.868], [-0.004, 0.006, 7.908], [-1.57, 7.98, 9.695], [-3.062, 5.342, 9.75], [-1.527, 2.634, 9.778], [-4.619, 7.963, 9.756], [1.525, 2.643, 9.764], [-0.027, 5.362, 9.772], [0.042, 0.049, 9.828], [-4.642, 6.188, 10.234], [0.033, 3.571, 10.356], [-1.564, 6.241, 10.375], [3.009, 3.539, 10.445], [-3.08, 8.883, 10.432], [-3.051, 3.548, 10.458], [-6.093, 8.881, 10.471], [-2.665, 8.562, 12.038], [-3.115, 4.105, 12.056], [3.325, 2.045, 12.185], [-4.862, 5.63, 12.268], [-0.748, 3.775, 12.327], [1.94, 4.492, 12.498], [-6.339, 8.143, 12.674], [-2.177, 6.259, 12.694], [-4.029, 7.772, 12.917], [0.097, 6.018, 12.966], [-0.482, 1.559, 13.044], [-4.782, 8.89, 14.271], [-0.663, 7.096, 14.312], [-1.202, 2.631, 14.316], [-2.459, 8.615, 14.444], [1.123, 2.396, 14.456], [-2.961, 4.156, 14.485], [-4.409, 6.616, 14.941], [-0.3, 4.834, 14.947], [3.774, 3.046, 14.939], [1.982, 4.567, 15.119], [-6.208, 8.129, 15.108], [-2.1, 6.348, 15.122], [0.744, 1.228, 16.509], [-2.831, 7.448, 16.511], [1.264, 5.666, 16.546], [-4.634, 8.955, 16.692], [-0.526, 7.171, 16.706], [-1.047, 2.733, 16.716], [1.612, 3.408, 17.17], [-6.587, 6.964, 17.155], [-2.482, 5.178, 17.174], [3.925, 3.148, 17.346], [-4.273, 6.694, 17.335], [-0.178, 4.916, 17.371], [-1.422, 1.582, 18.775], [-5.004, 7.788, 18.735], [-0.904, 6.01, 18.775], [0.886, 1.317, 18.935], [-2.699, 7.516, 18.916], [1.403, 5.746, 18.966], [-0.548, 3.757, 19.436], [-4.144, 9.977, 19.383], [-4.646, 5.524, 19.388], [1.758, 3.498, 19.593], [-6.44, 7.043, 19.534], [-2.343, 5.265, 19.6]]}}, {"contact_face": "(001)", "contact_strains_percent": [6.2, -2.5], "area_angstrom2": 73.7, "formula": "C72B49Si82Ta51", "electron_barrier_eV": 1.37, "hole_barrier_eV": 1.76, "interface_energy_J_per_m2": 3.39, "rough_electron_barrier_at_the_opposite_face_eV": 1.51, "k_mesh": [4, 4, 1], "largest_force_eV_per_angstrom": 0.093, "relaxation_settled": true, "thickest_mixed_layer_angstrom": 1.5, "contact_atoms": 100, "contact_atoms_over_3.6_angstrom_from_the_semiconductors": 72, "structure_from_the_learned_potential": {"lattice_angstrom": [[9.227, 0.0, 0.0], [4.614, 7.991, 0.0], [-4.871, -3.638, 38.571]], "species": ["Ta", "Ta", "Ta", "Ta", "Ta", "B", "B", "B", "B", "B", "Ta", "B", "B", "B", "Ta", "Ta", "Ta", "Ta", "B", "B", "Ta", "Ta", "B", "B", "B", "Ta", "B", "B", "Ta", "Ta", "B", "Si", "Si", "Si", "Si", "Si", "Si", "Si", "Si", "Si", "C", "C", "C", "C", "C", "C", "C", "C", "C", "Si", "Si", "Si", "Si", "Si", "Si", "Si", "Si", "Si", "C", "C", "C", "C", "C", "C", "C", "C", "C", "Si", "Si", "Si", "Si", "Si", "Si", "Si", "Si", "Si", "C", "C", "C", "C", "C", "C", "C", "C", "C", "Si", "Si", "Si", "Si", "Si", "Si", "Si", "Si", "Si", "C", "C", "C", "C", "C", "C", "C", "C", "C", "Si", "Si", "Si", "Si", "Si", "Si", "Si", "Si", "Si", "C", "C", "C", "C", "C", "C", "C", "C", "C", "Si", "Si", "Si", "Si", "Si", "Si", "Si", "Si", "Si", "C", "C", "C", "C", "C", "C", "C", "C", "C", "Si", "Si", "Si", "Si", "Si", "Si", "Si", "Si", "Si", "C", "C", "C", "C", "C", "C", "C", "C", "C", "Si", "Si", "Si", "Si", "Si", "Si", "Si", "Si", "Si", "C", "C", "C", "C", "C", "C", "C", "C", "C", "Si", "Si", "Si", "Si", "Si", "Si", "Si", "Si", "Ta", "Si", "Ta", "Si", "Ta", "Ta", "Ta", "Ta", "B", "B", "B", "Ta", "Ta", "B", "B", "B", "B", "B", "Ta", "Ta", "Ta", "B", "B", "B", "B", "B", "Ta", "Ta", "Ta", "Ta", "Ta", "Ta", "Ta", "Ta", "Ta", "Ta", "B", "B", "B", "B", "B", "Ta", "Ta", "Ta", "Ta", "Ta", "B", "B", "B", "B", "B", "Ta", "Ta", "Ta", "Ta", "Ta", "B", "B", "B", "B", "B", "Ta", "Ta", "Ta", "Ta", "Ta", "B", "B", "B", "B", "B"], "cartesian_positions_angstrom": [[11.001, 7.634, -15.834], [5.501, 4.411, -15.81], [2.716, 2.811, -15.807], [8.225, 6.025, -15.796], [9.19, 1.248, -15.79], [4.087, 6.897, -15.849], [10.494, 5.265, -15.839], [5.004, 2.047, -15.802], [7.782, 3.637, -15.782], [2.248, 0.45, -15.775], [3.112, 5.334, -14.404], [12.814, 7.742, -14.289], [4.488, 2.922, -14.259], [9.988, 6.114, -14.254], [6.795, 2.116, -14.2], [4.049, 0.528, -14.193], [9.578, 3.735, -14.204], [5.873, 6.949, -14.202], [7.28, 4.495, -14.194], [1.77, 1.364, -14.136], [11.006, 7.616, -12.83], [5.451, 4.474, -12.767], [3.995, 6.877, -12.768], [4.959, 2.145, -12.728], [10.575, 5.288, -12.741], [9.194, 1.246, -12.67], [7.811, 3.531, -12.649], [2.343, 0.379, -12.634], [2.727, 2.984, -12.638], [8.163, 5.982, -12.565], [12.242, 5.53, -12.21], [2.999, 0.082, -10.523], [7.739, 2.758, -10.508], [4.646, 2.609, -10.506], [6.143, 5.367, -10.411], [9.357, 5.331, -10.373], [10.657, 2.575, -10.378], [13.817, 7.988, -10.346], [10.758, 7.988, -10.312], [3.094, 5.346, -10.296], [7.721, 6.254, -9.898], [3.064, 3.5, -9.87], [6.151, 3.557, -9.848], [7.68, 0.954, -9.773], [4.577, 0.88, -9.795], [9.235, 3.586, -9.721], [4.629, 6.234, -9.703], [1.51, 0.853, -9.676], [10.806, 6.221, -9.637], [6.144, 3.551, -7.92], [7.706, 6.23, -7.932], [3.066, 3.522, -7.911], [4.596, 0.892, -7.895], [7.694, 0.916, -7.877], [9.228, 3.559, -7.856], [1.534, 0.876, -7.829], [4.621, 6.226, -7.838], [10.78, 6.221, -7.804], [7.677, 4.454, -7.287], [6.139, 1.784, -7.273], [4.602, 4.428, -7.282], [9.219, 7.11, -7.254], [3.073, 1.775, -7.245], [6.173, 7.089, -7.242], [10.779, 4.428, -7.241], [9.226, 1.786, -7.23], [12.315, 7.129, -7.226], [6.148, 1.781, -5.366], [7.684, 4.447, -5.37], [9.222, 7.107, -5.354], [9.224, 1.78, -5.345], [10.771, 4.435, -5.348], [12.309, 7.116, -5.342], [3.078, 1.778, -5.351], [4.61, 4.434, -5.367], [6.162, 7.098, -5.348], [7.685, 0.897, -4.717], [9.223, 3.558, -4.725], [10.766, 6.218, -4.726], [1.539, 0.887, -4.721], [3.078, 3.55, -4.718], [4.617, 6.212, -4.726], [4.615, 0.89, -4.724], [6.151, 3.555, -4.732], [7.693, 6.214, -4.718], [7.69, 0.888, -2.832], [9.227, 3.552, -2.832], [10.765, 6.215, -2.832], [1.538, 0.888, -2.832], [3.076, 3.552, -2.832], [4.614, 6.215, -2.832], [4.614, 0.888, -2.832], [6.152, 3.552, -2.832], [7.69, 6.215, -2.832], [0.0, 0.0, -2.209], [1.538, 2.664, -2.209], [3.076, 5.327, -2.209], [3.076, 0.0, -2.209], [4.614, 2.664, -2.209], [6.152, 5.327, -2.209], [6.152, 0.0, -2.209], [7.69, 2.664, -2.209], [9.227, 5.327, -2.209], [0.0, 0.0, -0.315], [1.538, 2.664, -0.315], [3.076, 5.327, -0.315], [3.076, 0.0, -0.315], [4.614, 2.664, -0.315], [6.152, 5.327, -0.315], [6.152, 0.0, -0.315], [7.69, 2.664, -0.315], [9.227, 5.327, -0.315], [7.69, 0.888, 0.315], [9.227, 3.552, 0.315], [10.765, 6.215, 0.315], [1.538, 0.888, 0.315], [3.076, 3.552, 0.315], [4.614, 6.215, 0.315], [4.614, 0.888, 0.315], [6.152, 3.552, 0.315], [7.69, 6.215, 0.315], [7.69, 0.888, 2.203], [9.227, 3.552, 2.203], [10.765, 6.215, 2.203], [1.538, 0.888, 2.203], [3.076, 3.552, 2.203], [4.614, 6.215, 2.203], [4.614, 0.888, 2.203], [6.152, 3.552, 2.203], [7.69, 6.215, 2.203], [6.152, 1.776, 2.826], [7.69, 4.44, 2.826], [9.227, 7.103, 2.826], [9.227, 1.776, 2.826], [10.765, 4.44, 2.826], [12.303, 7.103, 2.826], [3.076, 1.776, 2.826], [4.614, 4.44, 2.826], [6.152, 7.103, 2.826], [6.154, 1.767, 4.724], [7.697, 4.447, 4.707], [9.223, 7.11, 4.724], [9.228, 1.778, 4.716], [10.781, 4.442, 4.719], [12.302, 7.104, 4.721], [3.076, 1.772, 4.734], [4.606, 4.439, 4.724], [6.139, 7.091, 4.719], [7.701, 0.885, 5.368], [9.24, 3.561, 5.323], [10.762, 6.22, 5.338], [1.529, 0.871, 5.347], [3.086, 3.541, 5.395], [4.597, 6.211, 5.373], [4.612, 0.893, 5.389], [6.155, 3.55, 5.317], [7.683, 6.222, 5.349], [6.167, 3.556, 7.175], [9.255, 3.603, 7.196], [1.514, 0.848, 7.221], [10.73, 6.216, 7.219], [7.693, 6.214, 7.241], [7.708, 0.877, 7.267], [4.566, 6.195, 7.282], [4.625, 0.897, 7.301], [3.089, 3.532, 7.32], [7.728, 2.686, 7.769], [6.129, 5.326, 7.804], [1.523, 2.624, 7.815], [6.163, 0.011, 7.86], [9.215, 5.347, 7.868], [12.239, 5.308, 7.882], [3.057, 0.007, 7.89], [4.689, 2.669, 7.942], [4.609, 7.944, 7.945], [7.787, 3.04, 9.598], [10.405, 2.297, 9.61], [6.225, 5.099, 9.66], [10.914, 7.751, 9.743], [11.787, 5.535, 9.745], [7.549, 7.937, 9.786], [5.178, 2.944, 9.823], [0.211, 0.144, 9.907], [9.1, 5.596, 10.103], [3.205, 2.224, 10.903], [7.328, 1.563, 11.636], [7.755, 4.171, 11.673], [6.487, 6.563, 11.743], [3.902, 4.866, 11.753], [4.64, 0.072, 11.788], [10.273, 3.473, 11.798], [4.275, 7.348, 11.844], [10.71, 5.737, 11.919], [5.138, 2.44, 11.949], [0.592, 0.844, 13.364], [11.696, 7.216, 13.361], [4.76, 6.42, 13.369], [8.477, 3.139, 13.369], [11.224, 4.854, 13.386], [5.669, 1.56, 13.404], [7.518, 7.953, 13.414], [8.899, 5.646, 13.425], [3.356, 2.375, 13.431], [6.08, 3.97, 13.446], [4.256, 7.302, 14.93], [2.399, 0.844, 14.948], [7.937, 4.068, 14.944], [10.71, 5.696, 14.958], [5.178, 2.428, 14.974], [7.48, 1.686, 14.923], [3.77, 4.92, 14.938], [10.236, 3.312, 14.936], [6.535, 6.478, 14.95], [4.698, 0.075, 14.956], [8.91, 5.582, 16.523], [11.682, 7.197, 16.513], [0.608, 0.798, 16.515], [3.372, 2.385, 16.511], [6.142, 3.977, 16.514], [2.895, 0.011, 16.52], [5.678, 1.596, 16.519], [8.438, 3.205, 16.509], [11.204, 4.82, 16.515], [4.74, 6.424, 16.512], [10.24, 3.29, 18.069], [3.778, 4.889, 18.067], [6.544, 6.483, 18.074], [4.7, 0.088, 18.076], [7.473, 1.689, 18.077], [2.405, 0.866, 18.08], [5.171, 2.464, 18.076], [7.943, 4.068, 18.075], [10.713, 5.672, 18.077], [4.252, 7.269, 18.076], [8.916, 5.591, 19.637], [11.683, 7.181, 19.641], [0.611, 0.79, 19.643], [3.368, 2.389, 19.633], [6.139, 3.991, 19.631], [2.904, 0.006, 19.643], [5.662, 1.611, 19.632], [8.441, 3.218, 19.63], [11.21, 4.805, 19.64], [4.751, 6.398, 19.64], [10.241, 3.292, 21.201], [3.774, 4.882, 21.205], [6.553, 6.482, 21.206], [4.7, 0.089, 21.202], [7.465, 1.701, 21.182], [2.417, 0.863, 21.205], [5.154, 2.474, 21.187], [7.944, 4.09, 21.185], [10.715, 5.66, 21.209], [4.258, 7.251, 21.198]]}, "structure_relaxed_in_r2scan": {"lattice_angstrom": [[9.227, 0.0, 0.0], [4.614, 7.991, 0.0], [-4.86, -3.645, 38.55]], "species": ["Ta", "Ta", "Ta", "Ta", "Ta", "B", "B", "B", "B", "B", "Ta", "B", "B", "B", "Ta", "Ta", "Ta", "Ta", "B", "B", "Ta", "Ta", "B", "B", "B", "Ta", "B", "B", "Ta", "Ta", "B", "Si", "Si", "Si", "Si", "Si", "Si", "Si", "Si", "Si", "C", "C", "C", "C", "C", "C", "C", "C", "C", "Si", "Si", "Si", "Si", "Si", "Si", "Si", "Si", "Si", "C", "C", "C", "C", "C", "C", "C", "C", "C", "Si", "Si", "Si", "Si", "Si", "Si", "Si", "Si", "Si", "C", "C", "C", "C", "C", "C", "C", "C", "C", "Si", "Si", "Si", "Si", "Si", "Si", "Si", "Si", "Si", "C", "C", "C", "C", "C", "C", "C", "C", "C", "Si", "Si", "Si", "Si", "Si", "Si", "Si", "Si", "Si", "C", "C", "C", "C", "C", "C", "C", "C", "C", "Si", "Si", "Si", "Si", "Si", "Si", "Si", "Si", "Si", "C", "C", "C", "C", "C", "C", "C", "C", "C", "Si", "Si", "Si", "Si", "Si", "Si", "Si", "Si", "Si", "C", "C", "C", "C", "C", "C", "C", "C", "C", "Si", "Si", "Si", "Si", "Si", "Si", "Si", "Si", "Si", "C", "C", "C", "C", "C", "C", "C", "C", "C", "Si", "Si", "Si", "Si", "Si", "Si", "Si", "Si", "Ta", "Si", "Ta", "Si", "Ta", "Ta", "Ta", "Ta", "B", "B", "B", "Ta", "Ta", "B", "B", "B", "B", "B", "Ta", "Ta", "Ta", "B", "B", "B", "B", "B", "Ta", "Ta", "Ta", "Ta", "Ta", "Ta", "Ta", "Ta", "Ta", "Ta", "B", "B", "B", "B", "B", "Ta", "Ta", "Ta", "Ta", "Ta", "B", "B", "B", "B", "B", "Ta", "Ta", "Ta", "Ta", "Ta", "B", "B", "B", "B", "B", "Ta", "Ta", "Ta", "Ta", "Ta", "B", "B", "B", "B", "B"], "cartesian_positions_angstrom": [[10.996, 7.663, -15.837], [5.5, 4.441, -15.819], [2.708, 2.838, -15.819], [8.219, 6.049, -15.799], [9.186, 1.268, -15.795], [4.089, 6.918, -15.853], [10.492, 5.289, -15.846], [5.006, 2.059, -15.801], [7.782, 3.655, -15.782], [2.26, 0.456, -15.782], [3.116, 5.353, -14.424], [12.839, 7.735, -14.295], [4.499, 2.921, -14.274], [9.985, 6.115, -14.246], [6.798, 2.13, -14.191], [4.054, 0.541, -14.178], [9.573, 3.746, -14.206], [5.888, 6.963, -14.203], [7.271, 4.52, -14.212], [1.782, 1.372, -14.182], [11.035, 7.607, -12.852], [5.434, 4.495, -12.795], [4.019, 6.877, -12.779], [4.939, 2.196, -12.699], [10.584, 5.284, -12.748], [9.219, 1.273, -12.697], [7.821, 3.53, -12.618], [2.324, 0.419, -12.63], [2.704, 2.974, -12.697], [8.148, 5.969, -12.568], [12.273, 5.504, -12.226], [2.998, 0.083, -10.502], [7.753, 2.725, -10.501], [4.65, 2.61, -10.49], [6.149, 5.351, -10.429], [9.357, 5.305, -10.359], [10.659, 2.571, -10.394], [13.808, 8.012, -10.38], [10.747, 7.96, -10.34], [3.102, 5.335, -10.299], [7.731, 6.244, -9.912], [3.074, 3.496, -9.844], [6.166, 3.541, -9.838], [7.661, 0.934, -9.753], [4.568, 0.878, -9.796], [9.237, 3.568, -9.718], [4.636, 6.243, -9.724], [1.516, 0.856, -9.671], [10.804, 6.194, -9.638], [6.148, 3.543, -7.918], [7.71, 6.225, -7.92], [3.067, 3.516, -7.897], [4.591, 0.889, -7.896], [7.683, 0.908, -7.872], [9.235, 3.55, -7.854], [1.534, 0.875, -7.827], [4.625, 6.228, -7.856], [10.78, 6.206, -7.808], [7.684, 4.448, -7.286], [6.134, 1.78, -7.262], [4.607, 4.43, -7.283], [9.225, 7.106, -7.253], [3.073, 1.769, -7.23], [6.174, 7.087, -7.24], [10.778, 4.421, -7.227], [9.222, 1.778, -7.225], [12.315, 7.119, -7.228], [6.145, 1.778, -5.362], [7.685, 4.444, -5.369], [9.222, 7.105, -5.354], [9.223, 1.776, -5.343], [10.772, 4.43, -5.344], [12.309, 7.111, -5.344], [3.078, 1.775, -5.345], [4.611, 4.434, -5.368], [6.162, 7.094, -5.348], [7.684, 0.892, -4.716], [9.223, 3.555, -4.722], [10.766, 6.215, -4.724], [1.537, 0.884, -4.719], [3.081, 3.549, -4.715], [4.617, 6.211, -4.724], [4.614, 0.887, -4.718], [6.151, 3.553, -4.731], [7.693, 6.211, -4.718], [7.69, 0.888, -2.832], [9.227, 3.552, -2.832], [10.765, 6.215, -2.832], [1.538, 0.888, -2.832], [3.076, 3.552, -2.832], [4.614, 6.215, -2.832], [4.614, 0.888, -2.832], [6.152, 3.552, -2.832], [7.69, 6.215, -2.832], [0.0, 0.0, -2.209], [1.538, 2.664, -2.209], [3.076, 5.327, -2.209], [3.076, 0.0, -2.209], [4.614, 2.664, -2.209], [6.152, 5.327, -2.209], [6.152, 0.0, -2.209], [7.69, 2.664, -2.209], [9.227, 5.327, -2.209], [0.0, 0.0, -0.315], [1.538, 2.664, -0.315], [3.076, 5.327, -0.315], [3.076, 0.0, -0.315], [4.614, 2.664, -0.315], [6.152, 5.327, -0.315], [6.152, 0.0, -0.315], [7.69, 2.664, -0.315], [9.227, 5.327, -0.315], [7.69, 0.888, 0.315], [9.227, 3.552, 0.315], [10.765, 6.215, 0.315], [1.538, 0.888, 0.315], [3.076, 3.552, 0.315], [4.614, 6.215, 0.315], [4.614, 0.888, 0.315], [6.152, 3.552, 0.315], [7.69, 6.215, 0.315], [7.69, 0.888, 2.203], [9.227, 3.552, 2.203], [10.765, 6.215, 2.203], [1.538, 0.888, 2.203], [3.076, 3.552, 2.203], [4.614, 6.215, 2.203], [4.614, 0.888, 2.203], [6.152, 3.552, 2.203], [7.69, 6.215, 2.203], [6.152, 1.776, 2.826], [7.69, 4.44, 2.826], [9.227, 7.103, 2.826], [9.227, 1.776, 2.826], [10.765, 4.44, 2.826], [12.303, 7.103, 2.826], [3.076, 1.776, 2.826], [4.614, 4.44, 2.826], [6.152, 7.103, 2.826], [6.151, 1.76, 4.727], [7.693, 4.442, 4.708], [9.222, 7.104, 4.724], [9.224, 1.768, 4.718], [10.774, 4.437, 4.718], [12.3, 7.098, 4.721], [3.076, 1.764, 4.734], [4.602, 4.434, 4.722], [6.138, 7.085, 4.72], [7.697, 0.876, 5.371], [9.234, 3.552, 5.318], [10.76, 6.216, 5.332], [1.527, 0.861, 5.345], [3.08, 3.533, 5.382], [4.597, 6.205, 5.373], [4.61, 0.885, 5.393], [6.148, 3.545, 5.316], [7.681, 6.215, 5.352], [6.155, 3.552, 7.171], [9.234, 3.59, 7.188], [1.513, 0.836, 7.22], [10.725, 6.205, 7.216], [7.692, 6.199, 7.247], [7.694, 0.862, 7.276], [4.562, 6.187, 7.283], [4.628, 0.88, 7.312], [3.073, 3.527, 7.296], [7.705, 2.679, 7.768], [6.128, 5.313, 7.819], [1.509, 2.615, 7.802], [6.16, -0.014, 7.885], [9.215, 5.328, 7.856], [12.233, 5.294, 7.866], [3.06, -0.007, 7.897], [4.668, 2.667, 7.934], [4.602, 7.939, 7.955], [7.753, 2.985, 9.594], [10.397, 2.314, 9.592], [6.172, 5.115, 9.681], [10.925, 7.708, 9.776], [11.801, 5.47, 9.725], [7.558, 7.948, 9.789], [5.118, 2.99, 9.804], [0.221, 0.17, 9.914], [9.116, 5.547, 10.097], [3.162, 2.209, 10.918], [7.361, 1.554, 11.662], [7.748, 4.182, 11.646], [6.491, 6.576, 11.739], [3.922, 4.925, 11.75], [4.658, 0.079, 11.801], [10.289, 3.553, 11.767], [4.273, 7.438, 11.838], [10.708, 5.809, 11.916], [5.128, 2.478, 11.907], [0.626, 0.874, 13.373], [11.701, 7.231, 13.363], [4.757, 6.474, 13.355], [8.493, 3.17, 13.35], [11.236, 4.897, 13.382], [5.676, 1.592, 13.382], [7.502, 8.003, 13.379], [8.906, 5.651, 13.411], [3.369, 2.41, 13.425], [6.094, 3.988, 13.428], [4.264, 7.322, 14.923], [2.418, 0.87, 14.932], [7.956, 4.091, 14.936], [10.717, 5.712, 14.957], [5.187, 2.454, 14.971], [7.489, 1.708, 14.911], [3.789, 4.928, 14.929], [10.25, 3.332, 14.93], [6.549, 6.5, 14.929], [4.712, 0.093, 14.943], [8.916, 5.604, 16.507], [11.69, 7.216, 16.5], [0.623, 0.824, 16.495], [3.383, 2.407, 16.498], [6.147, 4.006, 16.501], [2.906, 0.031, 16.5], [5.686, 1.622, 16.503], [8.444, 3.232, 16.496], [11.211, 4.844, 16.501], [4.753, 6.439, 16.495], [10.253, 3.303, 18.053], [3.791, 4.905, 18.056], [6.558, 6.497, 18.059], [4.714, 0.104, 18.056], [7.485, 1.706, 18.06], [2.42, 0.88, 18.059], [5.185, 2.478, 18.062], [7.956, 4.082, 18.06], [10.723, 5.685, 18.06], [4.265, 7.281, 18.059], [8.922, 5.61, 19.615], [11.688, 7.202, 19.62], [0.622, 0.808, 19.621], [3.374, 2.41, 19.612], [6.146, 4.013, 19.613], [2.911, 0.031, 19.623], [5.667, 1.636, 19.614], [8.446, 3.242, 19.613], [11.216, 4.826, 19.619], [4.758, 6.42, 19.625], [10.258, 3.307, 21.177], [3.789, 4.898, 21.19], [6.567, 6.496, 21.191], [4.707, 0.101, 21.178], [7.477, 1.71, 21.162], [2.428, 0.879, 21.181], [5.164, 2.485, 21.17], [7.956, 4.097, 21.166], [10.727, 5.673, 21.183], [4.27, 7.268, 21.184]]}}], "notes_on_the_results": {"notes": ["in 1 of its 3 cells the two crystals have mixed, so the interface isn't abrupt: the barrier there is that of the mixed layer found, and not of the contact's own crystal and face, and the interface energy includes the heat of that reaction, as far as this thin cell and short search let it go", "the search could add or remove atoms at the chemical potentials given, as if from a reservoir, and the interface energy includes what that gained; had the two crystals been their only source, with pure elements left over, the same cells would give 3.75 J/m², or less if those elements reacted in turn"]}, "run_times": ["structure search with the learned potential PET-MAD, 4 runs (197 to 254 atoms): 673 to 2,849 s each on 16 vCPUs (AMD EPYC, Intel Xeon).", "r²SCAN relaxation in our DFT code, 3 runs (197 to 254 atoms): 236 to 492 s each on 16 vCPUs (AMD EPYC, Intel Xeon).", "r²SCAN single point in our DFT code (212 atoms): 557 s on 16 vCPUs (AMD EPYC).", "r²SCAN single point in our DFT code, 2 runs (197 to 254 atoms): 258 to 262 s each on 16 vCPUs (AMD EPYC, Intel Xeon)."]}